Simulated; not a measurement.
{"formula": "Mg30CoCrO32", "space_group": "P4/mmm", "property": "magnetic ground state among collinear orders", "method": {"name": "r²SCAN+U (U = 2.3 eV on Co and 1 eV on Cr)", "program": "dft", "known_error": "On oxides and halides with a U in our tests, it told rightly whether a magnet has a net moment or is an antiferromagnet in 158 of 184, missed measured ordered moments by 0.3 μB on average, and gave an order to 10 of 11 that really have none. Its competing phases and elements may have used any of our builds. Put on one zero, their energies agreed within 0.13 meV per atom in nine of ten, but about one magnetic run in fifty ended in another state."}, "notes": ["The moments are spins alone, and a site's is that within a sphere whose radius is about 0.4 of its atom's shortest bond.", "In our tests on oxides, the gap in r²SCAN with a U missed measured ones by 0.5 eV on average, and was about as often too wide as too narrow."], "caution": "Some of these results are doubtful; see the notes after them.", "structure": {"cell": {"a": 8.418, "c": 8.413}, "sites": [["Mg", "1a", 0, 0, 0], ["Mg", "1c", 0.5, 0.5, 0], ["Mg", "2e", 0, 0.5, 0.5], ["Mg", "2f", 0, 0.5, 0], ["Mg", "4j", 0.2487, 0.2487, 0], ["Mg", "4k", 0.2452, 0.2452, 0.5], ["Mg", "8s", 0.2468, 0, 0.2522], ["Mg", "8t", 0.2475, 0.5, 0.2491], ["Co", "1b", 0, 0, 0.5], ["Cr", "1d", 0.5, 0.5, 0.5], ["O", "2g", 0, 0, 0.2382], ["O", "2h", 0.5, 0.5, 0.2577], ["O", "4i", 0, 0.5, 0.2497], ["O", "4l", 0.2525, 0, 0], ["O", "4m", 0.264, 0, 0.5], ["O", "4n", 0.2527, 0.5, 0], ["O", "4o", 0.2596, 0.5, 0.5], ["O", "8r", 0.2507, 0.2507, 0.2507]], "relaxed_in": "r²SCAN+U (U = 2.3 eV on Co and 1 eV on Cr)", "starting_structure": "a calculated one from the Materials Project"}, "values": {"magnetic_order": "ferromagnetic", "kind_of_order_is_decided_in_this_method": false, "net_moment_μB_per_formula_unit": 5.0, "magnetisation_T": 0.098, "site_moments_μB": {"Co": 1.84, "Cr": 2.47}, "list_of_orders": [{"order": "parallel spins", "energy_meV_per_magnetic_atom": 0}, {"order": "spins opposed in none of the Co–Cr pairs at 5.95 Å and all of the Co–Co pairs at 8.41 Å", "energy_meV_per_magnetic_atom": 0.0}, {"order": "spins opposed in half of the Co–Cr pairs at 5.95 Å and none of the Co–Co pairs at 8.41 Å", "energy_meV_per_magnetic_atom": 0.9}, {"order": "spins opposed in all of the Co–Cr pairs at 5.95 Å and all of the Co–Co pairs at 8.41 Å", "energy_meV_per_magnetic_atom": 1.8}, {"order": "Co opposed to Cr (spins opposed in all of the Co–Cr pairs at 5.95 Å and none of the Co–Co pairs at 8.41 Å)", "energy_meV_per_magnetic_atom": 1.8}]}, "ground_state": {"method": "r²SCAN+U", "program": "dft", "energy_above_hull_meV_per_atom": 29}, "notes_on_the_results": {"notes": ["By their coarse meshes of k-points, the list's energies can be several meV off.", "The lowest calculated mixture of competing phases rests on the fitted energy of Co, with which that metal's compounds are usually off by 0.1 eV for each of its atoms, and seldom by over 0.3. Alloys and other metal-rich compounds of Co are left out in r²SCAN+U, and one of them might lower the mixture.", "The magnetic order is undecided, since the lowest states are too close to rank with confidence. One of them has opposed spins and no net moment, and the values are for another.", "This is the lowest state found from eight collinear starts. The list's distances and energies, per Co or Cr atom, are from rougher runs with fewer k-points, on the structure relaxed from parallel spins. With the full k-points, and relaxed only where that promised a gain, the best other state lies within 0.1 meV per Co or Cr atom of it. The list leaves out further states, from +0.9 up."]}}